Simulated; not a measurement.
{"stack_from_the_bottom_up": "Mo(110) | about 15 O atoms per nm² | Cu(111)", "subject": "The electrical resistance and the adhesion of a join that holds foreign atoms, such as an etch, a precursor or the air leaves, as at the floor of a via in a chip's wiring.", "series": ["Mo(110) | about 15 O atoms per nm² | another conductor (what changes is that conductor, and with it the match of the lattices)", "Cu(111) | about 15 O atoms per nm² | another conductor (what changes is that conductor, and with it the match of the lattices)", "O between Mo(110) and Cu(111) (what changes is its amount)"], "method": {"structure": "Plane-wave PAW r²SCAN in our DFT code, at 0 K, with a smooth cutoff centred on 540 eV and no spin–orbit coupling. The slab has 134 atoms and 77 Å², with vacuum beyond it and a dipole correction. Its crystals share one plane lattice, at which each bulk was relaxed along the normal. Each lead's outer planes keep that bulk's spacing, and the upper ones move as one block. The rest was relaxed with 12 k-points in the plane and 0.2 eV of Gaussian smearing, without spin.", "search": "The learned potentials PET-MAD-XS and PET-MAD proposed forms, in 1,395 relaxations and short anneals. Those varied each crystal's translation and twin, the foreign atoms' places, and the number of each lead's atoms at its face (by whole formula units), which come from or go to its bulk. 2 of 4 independent searches ended within 0.01 J/m² of PET-MAD's lowest. r²SCAN relaxed 12 forms, and the lowest that kept both leads' crystals whole is given, whose start PET-MAD had put 0.05 J/m² over its own. The faces, their orientation and the repeat were chosen, and the foreign atoms were kept at the join and from forming a gas's molecules, so their loss wasn't tried.", "resistance": "Landauer transmission at zero bias between two semi-infinite perfect crystals, from plane-wave PAW DFT in our DFT code, in r²SCAN, PBEsol and LAK (the meta-GGA of Lebeda, Aschebrock and Kümmel), all on one structure. The junction's potential comes from a slab of 259 atoms, with about 15 Å or more of each crystal, k-points that span 38 Å or more, a Gaussian smearing of 0.1 eV and no search for lower electronic states. Each crystal's potential comes from a bulk run of its own. The plane waves fade out smoothly around 540 eV in r²SCAN, 510 eV in PBEsol and 570 eV in LAK. The conductance per area, G, is averaged over the electrons' energies at 300 K, with the atoms at rest, and is summed over 58 inequivalent k-points in r²SCAN, on a fixed mesh of 14×8. With G₁ and G₂ the perfect crystals' ballistic conductances, the specific resistance is 1/G − (1/G₁ + 1/G₂)/2, a formula that takes the arriving electrons' directions to be randomised. 1 fΩ m² is 10⁻¹⁵ Ω m².", "adhesion": "The work of separation is the least that was found for a cut at the join, with the foreign atoms free to take any place on either face, so a fast crack may need more. The leads' atoms only relax after each such move, though that can rebuild a face. None comes from or goes to the bulk on parting, so the faces keep any vacancies of the join. The potentials relaxed 699 partings, and r²SCAN their best 5. Those came from two independent searches, whose works differed by 0.05 J/m² (3.8%). They tried other places for the foreign atoms only in cuts that ran among them or within about a plane of the nearest, though then from any depth, and only relaxed the other cuts. Each half keeps the stack's plane lattice, and was shaken and relaxed by r²SCAN, with no other search for reconstructions. The energies are single points with 22 k-points and 0.15 eV of smearing, extrapolated to none, each with a search for lower electronic states, which tries other magnetic orders in r²SCAN only. PBEsol and RPBE use r²SCAN's structures, scaled evenly to their own mean volume of the two leads."}, "checks_and_errors": {"resistance": "This method missed its lab check. On sharp joins of 27 pairs of elemental metals, the main method differed from the resistances measured in cold, mostly sputtered multilayers by a factor of 1.8 on average, with 16 too high, and several off by over threefold. A magnet counted by a quarter of the sum of its two spins' resistances. Without the 4 pairs that mix most in those samples the mean factor was 1.6. Where two pairs' measurements differ by over 75%, it ordered them rightly 83% of the time. Through a layer of h-BN it was many orders of magnitude under the one measurement, whose transferred sheet may not have been in clean contact. We found no usable measurement for a conducting liner, a residue or a compound's join. As a second code, SIESTA with TBtrans repeated 88 of our smaller junctions in PBEsol, on the same structures and by the same formula. Of those, 53 had a liner or residue, and 81 were drawn at random. It gave no result on 2 more. It hadn't finished 2 more. Our DFT code's whole resistance differed from SIESTA's by a median 1.9%, and by at most 17%.", "adhesion": "Works of adhesion missed our lab check, on 12 similar pairs, nearly all with Cu. Clean cells at 0 K differed from the measurements, most of which were made hot, by 99% of their size on average (10 too high).", "our_tests_of_these_stacks": "In 12 stacks, longer leads with refined k-points moved the resistance by under 4%, but by 9% through graphene. In eight, denser k-points moved the work by under 1%. The structure is far less sure. Nearly tied forms have differed twofold in resistance. In ten such joins a repeat of 1.6 to 2 times the area, with nearly the same amount, changed the resistance by a median 11% and by up to 33%. It changed the work by a median 11% and by up to 43%, except that the weakest join's doubled. Those changes include any misses of the searches. In 12 drawn at random, a search of twice the effort from another seed ended over 0.01 J/m² lower twice and higher twice, by up to 0.09 J/m² (about 4% of a typical work). ", "limits": "A join with foreign atoms is in the lowest form that was found with the conductors' faces free to rearrange, and not as a process would leave it. Leads of one conductor are aligned or twinned, so their clean join has no ordinary grain boundary and little or no resistance, whereas two conductors' has its own. The repeat is too small for wide islands. Semilocal functionals can make an oxide or a halide conduct too well."}, "layers_in_r²SCAN": {"lower Mo": {"crystal": "bcc", "surface_cells": 11, "principal_strains_in_the_plane_percent": [1.7, -1.5], "strain_along_the_normal_percent": 0.0}, "O": {"atoms": {"O": 12}, "atoms_per_nm2": 15.5, "range_of_their_heights_A": 2.6}, "upper Cu": {"crystal": "fcc", "surface_cells": 14, "principal_strains_in_the_plane_percent": [1.5, -1.7], "strain_along_the_normal_percent": 0.0, "least_angle_between_its_closest_rows_and_those_of_the_crystal_below_deg": 4}, "atoms_added_to_the_lower_and_the_upper_lead's_perfect_face": [0, -3]}, "resistance": {"by_method": {"r²SCAN": {"specific_resistance_fOhm_m2": 7.21, "conductance_per_fOhm_m2": 0.1236, "perfect_crystal's_ballistic_conductance_per_fOhm_m2": {"lower Mo": 1.15, "upper Cu": 1.12}, "percent_of_channels_reflected": {"lower Mo": 89.3, "upper Cu": 88.9}, "percent_that_must_reflect_for_want_of_a_channel_at_the_same_wavevector_of_this_cell": {"lower Mo": 8.0, "upper Cu": 5.0}, "change_in_the_resistance_on_every_other_k_point_percent": -2.9}, "PBEsol": {"specific_resistance_fOhm_m2": 6.15, "conductance_per_fOhm_m2": 0.1425, "perfect_crystal's_ballistic_conductance_per_fOhm_m2": {"lower Mo": 1.2, "upper Cu": 1.11}, "percent_of_channels_reflected": {"lower Mo": 88.1, "upper Cu": 87.2}, "percent_that_must_reflect_for_want_of_a_channel_at_the_same_wavevector_of_this_cell": {"lower Mo": 10.0, "upper Cu": 3.0}, "change_in_the_resistance_on_every_other_k_point_percent": -3.2}, "LAK": {"specific_resistance_fOhm_m2": 8.15, "conductance_per_fOhm_m2": 0.1105, "perfect_crystal's_ballistic_conductance_per_fOhm_m2": {"lower Mo": 1.1, "upper Cu": 1.12}, "percent_of_channels_reflected": {"lower Mo": 90.0, "upper Cu": 90.1}, "percent_that_must_reflect_for_want_of_a_channel_at_the_same_wavevector_of_this_cell": {"lower Mo": 5.0, "upper Cu": 7.0}, "change_in_the_resistance_on_every_other_k_point_percent": -5.4}}, "range_across_methods_as_percent_of_their_mean": 27.9, "what_it_adds_to_a_via_of_10_by_10_nm_in_r²SCAN_ohm": 72.1}, "adhesion": {"the weakest cut": {"work_of_separation_J_m2": {"r²SCAN": 1.35, "PBEsol": 1.17, "RPBE": 0.45}, "O_atoms_on_each_half": {"lower": 11, "upper": 1}, "outer_layers_of_each_relaxed_half_ending_at_its_face": {"lower": "11 Mo / 11 Mo / 11 O", "upper": "14 Cu / 11 Cu / 1 O"}, "work_functions_of_the_parted_faces_in_r²SCAN_eV": {"lower half": 6.69, "upper half": 4.88}}}, "other_low_forms": [{"r²SCAN_energy_over_the_given_form_J_m2": 0.016, "atoms_added_to_the_lower_and_the_upper_lead's_perfect_face": [-1, -3], "r²SCAN_specific_resistance_fOhm_m2": 5.21}, {"r²SCAN_energy_over_the_given_form_J_m2": 0.022, "atoms_added_to_the_lower_and_the_upper_lead's_perfect_face": [-1, 0], "r²SCAN_specific_resistance_fOhm_m2": 4.81}], "with_copper_for_comparison": {"Cu(111) | about 15 O atoms per nm² | Cu(111)": {"specific_resistance_fOhm_m2": {"r²SCAN": 2.24, "PBEsol": 2.09, "LAK": 2.35}, "work_of_separation_J_m2": {"r²SCAN": 0.81, "PBEsol": 0.86}, "notes": ["On parting, 12 Cu of the leads moved by over 1 Å (up to 3.9), and the work includes whatever that rebuilding gains."]}}, "bonds_and_charges_in_r²SCAN": {"O": {"its_atoms": {"O": {"atoms": 12, "mean_bader_charge_e": -1.13}}, "their_neighbours": {"O-O": {"shortest_A": 2.67}, "O-Cu": {"shortest_A": 1.96, "within_2.38_A": {"for_each_atom": 1.4, "mean_A": 2.03}}, "O-Mo": {"shortest_A": 2.01, "within_2.53_A": {"for_each_atom": 2.8, "mean_A": 2.09}}}, "the_leads'_atoms_within_its_range_of_heights": {"Cu": {"atoms": 11, "mean_bader_charge_e": 0.29}}, "the_leads'_atoms_that_it_touches_beyond_that_range": {"Mo": {"atoms": 11, "mean_bader_charge_e": 0.86}, "Cu": {"atoms": 3, "mean_bader_charge_e": 0.18}}}, "the leads' deeper relaxed planes": {"lower Mo": {"Mo": {"atoms": 22, "mean_bader_charge_e": 0.03}}, "upper Cu": {"Cu": {"atoms": 25, "mean_bader_charge_e": 0.0}}}, "net_bader_charge_e_per_nm2": {"O": -17.5}}, "notes": ["From the bottom up, the repeat's layers of atoms around the O are 11 Mo / 11 Mo / 11 O / 11 Cu / 1 O / 14 Cu / 14 Cu, with 2.2, 1.3, 1.9, 0.6, 1.4 and 2.1 Å between their mean heights. One plane there is crossed by no bond of under 3.09 Å between the leads' atoms.", "On parting, 1 Cu of the leads moved by over 1 Å (up to 1.5), and the work includes whatever that rebuilding gains."], "structure": {"about": "The relaxed slab. Its first 22 atoms and its next 28 are perfect crystal, which the lower and the upper lead continue.", "cell_A": [[6.7784, 0.0, 0.0], [-0.1807, 11.4158, 0.0], [0.0, 0.0, 34.0]], "atoms_A": [["Mo", 1.15, 5.189, 8.729], ["Mo", 3.632, 4.151, 8.729], ["Mo", 6.113, 3.113, 8.729], ["Mo", 1.816, 2.076, 8.729], ["Mo", 4.297, 1.038, 8.729], ["Mo", 0.0, 0.0, 8.729], ["Mo", 2.301, 10.378, 8.729], ["Mo", 4.782, 9.34, 8.729], ["Mo", 0.485, 8.302, 8.729], ["Mo", 2.966, 7.265, 8.729], ["Mo", 5.447, 6.227, 8.729], ["Mo", 1.483, 3.632, 6.5], ["Mo", 3.964, 2.595, 6.5], ["Mo", 6.446, 1.557, 6.5], ["Mo", 2.149, 0.519, 6.5], ["Mo", 4.449, 10.897, 6.5], ["Mo", 0.152, 9.859, 6.5], ["Mo", 2.633, 8.821, 6.5], ["Mo", 5.115, 7.784, 6.5], ["Mo", 0.818, 6.746, 6.5], ["Mo", 3.299, 5.708, 6.5], ["Mo", 5.78, 4.67, 6.5], ["Cu", 1.764, 5.532, 24.774], ["Cu", 4.198, 4.717, 24.774], ["Cu", 6.632, 3.901, 24.774], ["Cu", 2.287, 3.086, 24.774], ["Cu", 4.721, 2.27, 24.774], ["Cu", 0.376, 1.455, 24.774], ["Cu", 2.81, 0.64, 24.774], ["Cu", 5.063, 11.24, 24.774], ["Cu", 0.719, 10.425, 24.774], ["Cu", 3.152, 9.609, 24.774], ["Cu", 5.586, 8.794, 24.774], ["Cu", 1.241, 7.978, 24.774], ["Cu", 3.675, 7.163, 24.774], ["Cu", 6.109, 6.348, 24.774], ["Cu", 0.334, 5.297, 26.839], ["Cu", 2.767, 4.482, 26.839], ["Cu", 5.201, 3.667, 26.839], ["Cu", 0.856, 2.851, 26.839], ["Cu", 3.29, 2.036, 26.839], ["Cu", 5.724, 1.22, 26.839], ["Cu", 1.379, 0.405, 26.839], ["Cu", 3.632, 11.005, 26.839], ["Cu", 6.066, 10.19, 26.839], ["Cu", 1.721, 9.374, 26.839], ["Cu", 4.155, 8.559, 26.839], ["Cu", 6.589, 7.744, 26.839], ["Cu", 2.244, 6.928, 26.839], ["Cu", 4.678, 6.113, 26.839], ["Mo", 0.019, 9.814, 15.457], ["Mo", 2.5, 8.768, 15.424], ["Mo", 4.982, 7.736, 15.406], ["Mo", 0.682, 6.698, 15.393], ["Mo", 3.161, 5.659, 15.389], ["Mo", 5.639, 4.622, 15.4], ["Mo", 1.34, 3.584, 15.418], ["Mo", 3.815, 2.545, 15.445], ["Mo", 6.302, 1.506, 15.467], ["Mo", 2.009, 0.468, 15.512], ["Mo", 4.307, 10.85, 15.481], ["Mo", 0.449, 8.305, 13.188], ["Mo", 2.929, 7.265, 13.174], ["Mo", 5.409, 6.224, 13.172], ["Mo", 1.11, 5.181, 13.172], ["Mo", 3.589, 4.139, 13.181], ["Mo", 6.07, 3.101, 13.194], ["Mo", 1.775, 2.061, 13.213], ["Mo", 4.256, 1.029, 13.222], ["Mo", 6.744, -0.003, 13.224], ["Mo", 2.263, 10.382, 13.219], ["Mo", 4.745, 9.346, 13.206], ["Mo", 0.818, 6.745, 10.942], ["Mo", 3.298, 5.706, 10.941], ["Mo", 5.778, 4.665, 10.943], ["Mo", 1.481, 3.626, 10.947], ["Mo", 3.961, 2.588, 10.952], ["Mo", 6.444, 1.55, 10.957], ["Mo", 2.148, 0.515, 10.959], ["Mo", 4.45, 10.896, 10.959], ["Mo", 0.154, 9.861, 10.955], ["Mo", 2.636, 8.824, 10.95], ["Mo", 5.117, 7.785, 10.945], ["Cu", 1.072, 8.035, 18.634], ["Cu", 5.954, 6.269, 18.615], ["Cu", 4.089, 4.448, 18.631], ["Cu", 5.393, 8.981, 18.641], ["Cu", 6.508, 3.507, 18.643], ["Cu", 4.65, 1.722, 18.669], ["Cu", 6.706, 0.036, 18.646], ["Cu", 1.632, 5.314, 18.621], ["Cu", 3.499, 7.209, 18.625], ["Cu", 2.87, 9.905, 18.651], ["Cu", 2.178, 2.695, 18.655], ["Cu", 4.545, 6.001, 20.605], ["Cu", 0.204, 5.177, 20.606], ["Cu", 2.669, 4.353, 20.628], ["Cu", 5.133, 3.52, 20.644], ["Cu", 0.807, 2.757, 20.694], ["Cu", 3.281, 1.954, 20.735], ["Cu", 5.805, 1.113, 20.691], ["Cu", 1.392, 0.297, 20.572], ["Cu", 3.715, 10.916, 20.678], ["Cu", 6.082, 10.103, 20.666], ["Cu", 1.658, 9.254, 20.681], ["Cu", 4.054, 8.492, 20.627], ["Cu", 6.458, 7.653, 20.61], ["Cu", 2.114, 6.817, 20.606], ["Cu", 3.168, 5.777, 22.698], ["Cu", 5.603, 4.962, 22.703], ["Cu", 1.264, 4.155, 22.723], ["Cu", 3.704, 3.337, 22.726], ["Cu", 6.147, 2.521, 22.742], ["Cu", 1.806, 1.691, 22.727], ["Cu", 4.269, 0.877, 22.743], ["Cu", 6.716, 0.052, 22.714], ["Cu", 2.166, 10.66, 22.706], ["Cu", 4.589, 9.839, 22.716], ["Cu", 0.239, 9.01, 22.727], ["Cu", 2.664, 8.203, 22.722], ["Cu", 5.084, 7.395, 22.701], ["Cu", 0.734, 6.581, 22.694], ["O", 5.274, 9.39, 16.711], ["O", 2.271, 2.223, 16.72], ["O", 0.974, 8.359, 16.681], ["O", 4.107, 4.276, 16.662], ["O", 3.457, 7.327, 16.653], ["O", 4.762, 1.176, 16.736], ["O", 2.779, 10.404, 16.724], ["O", 5.934, 6.311, 16.648], ["O", 1.631, 5.295, 16.648], ["O", 0.443, 0.087, 16.754], ["O", 6.581, 3.242, 16.682], ["O", 2.956, 0.557, 19.247]]}, "run_times": ["r²SCAN relaxation of a bulk crystal, in our DFT code, 2 runs (1 atoms): 4 to 5 s each on 8 vCPUs (AMD EPYC).", "r²SCAN relaxation of the bulk crystals on their common plane lattice, in our DFT code (1 atoms): 91 s on 8 vCPUs (AMD EPYC).", "search for the stack's forms with the learned potentials PET-MAD-XS and PET-MAD, 4 runs (134 to 137 atoms): 2,481 to 4,594 s each on 16 vCPUs (AMD EPYC, Intel Xeon).", "r²SCAN relaxation of the stack, in our DFT code, 8 runs (133 to 137 atoms): 36 to 61 s each on one H200.", "r²SCAN single point of a strained bulk crystal, in our DFT code, 2 runs (1 atoms): 96 to 146 s each on 8 vCPUs (AMD EPYC).", "r²SCAN relaxation of the stack, in our DFT code, 4 runs (134 to 136 atoms): 41 to 55 s each on one H100.", "r²SCAN single point, in our DFT code, 3 runs (133 to 136 atoms): 82 to 92 s each on one H200.", "search for the weakest cut with the learned potentials PET-MAD-XS and PET-MAD, 2 runs (134 atoms): 350 to 625 s each on 16 vCPUs (AMD EPYC).", "r²SCAN relaxation of one of the parted halves, in our DFT code, 4 runs (65 to 69 atoms): 136 to 154 s each on 16 vCPUs (AMD EPYC).", "r²SCAN relaxation of one of the parted halves, in our DFT code, 6 runs (63 to 71 atoms): 11 to 19 s each on one H200.", "r²SCAN single point, in our DFT code, 2 runs (66 to 68 atoms): 789 to 1,061 s each on 16 vCPUs (AMD EPYC).", "PBEsol relaxation of a bulk crystal, in our DFT code, 2 runs (1 atoms): 4 to 7 s each on 8 vCPUs (AMD EPYC).", "PBEsol single point, in our DFT code, 3 runs (66 to 134 atoms): 18 to 46 s each on one H200.", "RPBE relaxation of a bulk crystal, in our DFT code, 2 runs (1 atoms): 5 to 6 s each on 8 vCPUs (AMD EPYC).", "RPBE single point, in our DFT code, 3 runs (66 to 134 atoms): 20 to 51 s each on one H200.", "r²SCAN transmission in our DFT code, 2 runs (258 to 259 atoms): 135 to 137 s each on one H200.", "PBEsol transmission in our DFT code (259 atoms): 121 s on one H200.", "LAK transmission in our DFT code (259 atoms): 172 s on one H200.", "r²SCAN transmission in our DFT code (261 atoms): 142 s on one H100."]}